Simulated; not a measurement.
{"formula": "Ba3CrTa2O9", "space_group": "C2/m", "property": "electric field gradients and quadrupole couplings", "method": {"name": "r²SCAN+U (U = 1 eV on Cr)", "program": "dft", "known_error": "In our tests on 74 crystals, none a known magnet or with a U, 83 quadrupole couplings lay typically 10% from the measured ones, but small ones can be far off, and in four salts with nearly degenerate d orbitals Fe's Mössbauer splittings were mostly 1.6 to 3 times too large."}, "notes": ["The gradients are for atoms at rest. Vzz is the tensor's principal value of largest size. A coupling is the size of eQVzz/h, for the isotope's tabulated quadrupole moment Q (Stone, IAEA, INDC(NDS)-0833, 2021). A site's number counts its element's sites in the structure's order.", "Spin–orbit coupling is left out, which can move the gradients at and beside Ta. In our tests it moved some heavy elements' by next to nothing, and Bi's in Bi₂Se₃ by over half.", "The gradients are those of the magnetic state, whose order, uneven filling of the orbitals or slight distortion can give a site a gradient or an asymmetry that the structure's symmetry forbids. Where it makes a site's atoms differ, the largest is given. An NQR line leaves out the hyperfine field of that order, which would split it.", "The remaining notes are on the crystal's structure and ground state.", "In our tests on oxides, the gap in r²SCAN with a U missed measured ones by 0.5 eV on average, and was about as often too wide as too narrow.", "r²SCAN+U can choose the wrong magnetic order, or give one to a crystal that really has none.", "With a U, an order of the d orbitals can distort a crystal far more than it really does."], "caution": "The crystal's structure or ground state is in some doubt; see the notes after the results.", "structure": {"cell": {"a": 10.263, "b": 5.708, "c": 7.174, "beta": 93.49}, "sites": [["Ba", "2a", 0, 0, 0], ["Ba", "4i", 0.3308, 0, 0.6629], ["Cr", "2c", 0, 0, 0.5], ["Ta", "4i", 0.3385, 0, 0.1735], ["O", "2b", 0, 0.5, 0], ["O", "4e", 0.25, 0.25, 0], ["O", "4i", 0.1892, 0, 0.3179], ["O", "8j", 0.0769, 0.2537, 0.6778]], "relaxed_in": "r²SCAN+U (U = 1 eV on Cr)", "starting_structure": "a calculated one from the Open Quantum Materials Database"}, "values": {"sites": {"Ba1": {"Vzz_1e21_V_per_m2": 2.54, "asymmetry": 0.38, "isotope": "137Ba", "quadrupole_coupling_size_MHz": 14.5, "highest_NQR_line_MHz": 7.43}, "Ba2": {"Vzz_1e21_V_per_m2": -1.7, "asymmetry": 0.78, "isotope": "137Ba", "quadrupole_coupling_size_MHz": 9.67, "highest_NQR_line_MHz": 5.31}, "Cr": {"Vzz_1e21_V_per_m2": -4.82, "asymmetry": 0.06, "isotope": "53Cr", "quadrupole_coupling_size_MHz": 17.5, "highest_NQR_line_MHz": 8.75}, "Ta": {"Vzz_1e21_V_per_m2": 3.75, "asymmetry": 0.12, "isotope": "181Ta", "quadrupole_coupling_size_MHz": 287, "highest_NQR_line_MHz": 61.5}, "O1": {"Vzz_1e21_V_per_m2": 2.41, "asymmetry": 0.06, "Vzz_axis": "at 13° to its shortest bond (to Ta)", "isotope": "17O", "quadrupole_coupling_size_MHz": 1.49, "highest_NQR_line_MHz": 0.448}, "O2": {"Vzz_1e21_V_per_m2": 2.33, "asymmetry": 0.22, "Vzz_axis": "at 16° to its shortest bond (to Ta)", "isotope": "17O", "quadrupole_coupling_size_MHz": 1.44, "highest_NQR_line_MHz": 0.428}, "O3": {"Vzz_1e21_V_per_m2": -0.36, "asymmetry": 0.56, "Vzz_axis": "at 38° to its shortest bond (to Ta)", "isotope": "17O", "quadrupole_coupling_size_MHz": 0.223, "highest_NQR_line_MHz": 0.063}, "O4": {"Vzz_1e21_V_per_m2": 1.9, "asymmetry": 0.37, "Vzz_axis": "towards a neighbouring Cr", "isotope": "17O", "quadrupole_coupling_size_MHz": 1.18, "highest_NQR_line_MHz": 0.344}}}, "ground_state": {"method": "r²SCAN+U", "program": "dft", "energy_above_hull_meV_per_atom": 14, "magnetic_order": "antiferromagnetic"}, "notes_on_the_results": {"notes": ["By Löwdin's projections, O1's p orbital along the axis of Vzz holds 1.64 electrons, and the two across it 1.69 each on average; O2's p orbital along the axis of Vzz holds 1.63 electrons, and the two across it 1.69 each on average; O4's p orbital along the axis of Vzz holds 1.63 electrons, and the two across it 1.68 each on average. These counts move charge from anions to cations, so they compare only between sites with like neighbours, and to about 0.03 electron. In our tests an imbalance of under 0.2 electron followed the gradient poorly.", "The remaining notes are on the crystal's structure and ground state.", "The crystal's relaxation began in space group P-3m1 with 15 atoms in the primitive cell, and didn't keep that symmetry.", "The lowest calculated mixture of competing phases rests on the fitted energy of Cr, with which that metal's compounds are usually off by 0.1 eV for each of its atoms, and seldom by over 0.3. Alloys and other metal-rich compounds of Cr are left out in r²SCAN+U, and one of them might lower the mixture.", "The electrons with a U may settle in several states, and this is the lowest that a search found in this cell."]}, "run_times": {"this_property": ["r²SCAN+U single point with electric field gradients (30 atoms, 120 k-points, spin-polarised): 77 s on 16 vCPUs (AMD EPYC).", "r²SCAN+U single point (30 atoms, 120 k-points, spin-polarised): 89 s on 16 vCPUs (AMD EPYC).", "Together these used 44 vCPU-minutes."]}}